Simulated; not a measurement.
{"formula": "Cd3ZnTe4", "space_group": "P-43m", "property": "refractive index and optical absorption", "method": {"name": "r²SCAN+rVV10 by independent particles, moved to HSE06's gap, without excitons, local fields, phonons or spin–orbit coupling", "program": "dft", "known_error": "In our tests on 54 crystals with direct gaps over 1.2 eV, it missed the refractive index measured below the gap by 3% on average, while Abbe numbers were about a quarter too high, and absorption near the edge was often only half the measured."}, "notes": ["The onsets share the error of HSE06's gap. In our tests on 150 semiconductors to which it gave 1 to 4 eV, HSE06 missed the measured gap by 0.3 eV on average, and was up to about 1 eV too narrow in ionic ones.", "The remaining notes are on the crystal's structure and ground state.", "The gap in r²SCAN+rVV10 is typically 20 to 30% too narrow, by our tests.", "With spin–orbit coupling a gap in r²SCAN+rVV10 is usually too narrow, so it needn't be nearer the real one than the gap without."], "caution": "Some of these results are doubtful; see the notes after them.", "values": {"refractive_index_at_long_wavelengths": 2.7, "electronic_permittivity": 7.27, "refractive_index_at_589_nm": 3.03, "abbe_number": null, "onset_of_direct_absorption_at_1_per_μm_eV": 1.74, "onset_above_band_gap_eV": 0.03, "onset_of_direct_absorption_at_10_per_μm_eV": 2.9, "direct_absorption_at_589_nm_per_μm": 4.0, "efficiency_of_an_ideal_solar_cell_0.5_μm_thick_by_direct_absorption_percent": 27.0}, "structure": {"cell": {"a": 6.406}, "sites": [["Cd", "3c", 0, 0.5, 0.5], ["Zn", "1a", 0, 0, 0], ["Te", "4e", 0.2393, 0.2393, 0.2393]], "relaxed_in": "r²SCAN+rVV10", "starting_structure": "a calculated one from the Alexandria database"}, "ground_state": {"method": "r²SCAN+rVV10", "program": "dft", "energy_above_hull_meV_per_atom": 8, "magnetic_order": "none"}, "notes_on_the_results": {"notes": ["Every transition is moved up by 0.42 eV, which makes the least direct gap 1.71 eV, as in HSE06. That is also its band gap.", "The transition across r²SCAN+rVV10's least direct gap, at Γ, is allowed: its Kane energy 2|p|²/m is 12.45 eV, as a mean over polarisations. That is summed over the 3 transitions within about 0.03 eV of the lowest.", "Up to 9 eV, the mean ε₂, smoothed, has peaks of 19 at 5.2 eV and 9.1 at 6.5 eV.", "Light of 589 nm lies above the direct gap, so the index there is the real part of a complex one, which we haven't tested and which can change fast with the wavelength. The index rises by 0.1176 from 656 to 486 nm, for an Abbe number of 17.3, which doesn't count, since the crystal absorbs at or near those wavelengths.", "Sunlight (AM1.5G) offers 22.1 mA/cm² above the band gap of 1.71 eV, of which a film 500 nm thick on a mirror, with no reflection at its front, absorbs 20.8. With only the radiative loss of a perfect absorber with that gap, a film's efficiency would be 27.0%.", "Spin–orbit coupling, which is left out, narrows the least direct gap by 0.30 eV, and may move the onsets by as much. The absorption at 589 nm could then be much stronger. A solar cell's efficiency could be far from this one."]}, "run_times": {"this_property": ["HSE06 single point with band energies (8 atoms, 54 k-points, bands at 1 k-point): 33 s on 16 vCPUs (AMD EPYC).", "r²SCAN+rVV10 single point with independent-particle optics, 2 runs (8 atoms, 54 k-points): 11 s (1 k-point for the optics, 14 empty bands) and 53 s (46 empty bands) on 4 vCPUs (AMD EPYC).", "Together these used 13 vCPU-minutes."]}}